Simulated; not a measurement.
{"formula": "PbSe", "space_group": "Fm-3m", "property": "the optical frequencies, with the atoms that move in each", "method": {"name": "lattice dynamics at Γ, starting from the crystal as relaxed in HSEsol", "program": "our DFT code", "run_in": "HSEsol", "as_run": ["Our DFT code calculated the vibrations at Γ by perturbation theory in HSEsol, for the relaxed crystal."], "in_general": "The harmonic frequencies at the zone centre of the primitive cell are calculated in the ground state's own method and magnetic order, for a metal or an insulator. They leave out the longitudinal shift, anharmonicity and the rest of the zone, so they can't show that a crystal is stable. Against 15 or more crystals' measurements, r²SCAN's and HSE06's highest frequency was typically 2 or 3% off, more if soft. Our DFT code gives the force constants, or VASP the forces on displaced atoms, from which our own scripts take them. The scripts impose the crystal's symmetry and the acoustic sum rule, and find the modes."}, "notes": ["Our DFT code calculated the vibrations at Γ by perturbation theory in HSEsol, for the relaxed crystal."], "values": {"lowest_optical_vibration_at_Γ_in_cm⁻¹": 42, "highest_vibration_at_Γ_without_the_longitudinal_shift_in_cm⁻¹": 42}, "structure": {"cell": {"a": 6.095}, "sites": [["Pb", "4a", 0, 0, 0], ["Se", "4b", 0.5, 0.5, 0.5]], "relaxed_in": "HSEsol", "starting_structure": "a measured one from the Crystallography Open Database"}, "notes_on_the_results": {"notes": ["Optical vibrations at Γ in cm⁻¹: 42 (×3). Its kinetic energy is 72% Se and 28% Pb. In a polar crystal these are the transverse frequencies.", "Each element's frequency in cm⁻¹, if one of its atoms moved in every primitive cell, all in step, with the other atoms held, as a root mean square over sites and directions: Pb 22 and Se 36. The root mean square of all the frequencies at Γ, with the three acoustic ones as zero, is 30 cm⁻¹."]}, "run_times": {"this_calculation": ["Our DFT code, HSEsol DFPT Γ-point phonons with their ground state (2 atoms, 9×9×9 k-mesh): 37 s on 32 vCPUs (AMD EPYC)."]}}